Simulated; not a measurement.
{"series": "A free film of a compound in the phase tetragonal (P4₂/nmc) with (110) faces, 6 layers of cations thick, at its crystal's own lattice, with 1 × (H2O taken up) on each face of the cell", "what_changes": "the compound", "about": "These values are gathered from the members' own records, and the series may have further members that aren't given here. A pair of members is compared in the methods that have both. The methods disagree on it if two put it in opposite orders, each by more than any stated margin, and it's otherwise too close to tell if one is within that margin. Signs are counted likewise. A percentage is null where the mean size is within the margin. Agreement between methods doesn't show that they're right.", "quantities": [{"quantity": "the mean surface energy of its two faces, against free H2O at 0 K, in J/m²", "methods_and_checks": ["Single points, in VASP unless another code is named, on r²SCAN+rVV10 structures that the learned potential PET-MAD searched, at 0 K with static nuclei. One-shot HSE06 is HSE06's energy and levels on r²SCAN+rVV10's orbitals, without self-consistency. r²SCAN+rVV10's adsorption energies of water, with no vibrations, against 10 heats measured on oxides' powders: 39% off on average (our mark is 25%), and 10 are too large in size; the changes between them are 59% off (mark 50%), and 26 of 33 go the right way. This missed our marks. r²SCAN+rVV10's adsorption energies of water and ammonia, with no vibrations, against 6 from thermal desorption off single faces of TiO2 and MgO: 24% off on average (our mark is 25%), and 5 are too large in size; the changes between them are 40% off (mark 50%), and 6 of 6 go the right way. This met our marks. r²SCAN+rVV10's surface energies with water, against 7 measured on powders: 62% off on average (our mark is 25%), and 0 are too large in size; the changes between them are 92% off (mark 50%), and 13 of 17 go the right way. This missed our marks. A search with twice the effort, from another seed, found a lower form, by over 0.02 J/m², in 3 of 34 films with an ending or moved ions that keep their phase. The largest gain was 0.09 J/m², or 8% of their mean surface energy. The records give the forms so found, but a film with no such start may have missed as much."], "members": [{"member": "HfO2", "note": "A film that we count as having left this phase is 0.74 J/m² lower in r²SCAN+rVV10. Any faces with which it leaves its phase are passed over, so its faces needn't be those that it has at other thicknesses.", "r²SCAN+rVV10": 0.947, "r²SCAN": 0.779, "PBEsol": 0.72, "LDA": 0.71, "one-shot HSE06": 0.767, "HSE06": 0.763}, {"member": "ZrO2", "note": "A film that we count as having left this phase is 0.56 J/m² lower in r²SCAN+rVV10. Any faces with which it leaves its phase are passed over, so its faces needn't be those that it has at other thicknesses. The bare film that its change counts from is only metastable, 0.54 J/m² over one that has left the phase, in r²SCAN+rVV10.", "r²SCAN+rVV10": 0.936, "r²SCAN": 0.787, "PBEsol": 0.73, "LDA": 0.715, "one-shot HSE06": 0.785, "HSE06": 0.78}, {"member": "Hf0.5Zr0.5O2", "note": "A film that we count as having left this phase is 0.63 J/m² lower in r²SCAN+rVV10. Any faces with which it leaves its phase are passed over, so its faces needn't be those that it has at other thicknesses. The bare film that its change counts from is only metastable, 0.64 J/m² over one that has left the phase, in r²SCAN+rVV10.", "r²SCAN+rVV10": 0.913, "r²SCAN": 0.754, "PBEsol": 0.704, "LDA": 0.688, "one-shot HSE06": 0.753, "HSE06": 0.747}], "agreement": {"margin": 0.02, "all methods": {"on_each_member's_sign": {"agree": 3, "disagree": 0}, "on_each_pair's_order": {"agree": 1, "disagree": 0, "too_close_to_tell": 2}}, "r²SCAN against r²SCAN+rVV10": {"on_each_member's_sign": {"agree": 3, "disagree": 0}, "on_each_pair's_order": {"agree": 2, "disagree": 0, "too_close_to_tell": 1}, "mean_difference": -0.159, "mean_absolute_difference_as_percent_of_the_mean_size": 17.0, "mean_absolute_difference_in_changes_between_members_as_percent_of_their_mean_size": 55.9}, "PBEsol against r²SCAN+rVV10": {"on_each_member's_sign": {"agree": 3, "disagree": 0}, "on_each_pair's_order": {"agree": 1, "disagree": 0, "too_close_to_tell": 2}, "mean_difference": -0.214, "mean_absolute_difference_as_percent_of_the_mean_size": 23.0, "mean_absolute_difference_in_changes_between_members_as_percent_of_their_mean_size": 61.8}, "LDA against r²SCAN+rVV10": {"on_each_member's_sign": {"agree": 3, "disagree": 0}, "on_each_pair's_order": {"agree": 2, "disagree": 0, "too_close_to_tell": 1}, "mean_difference": -0.228, "mean_absolute_difference_as_percent_of_the_mean_size": 24.4, "mean_absolute_difference_in_changes_between_members_as_percent_of_their_mean_size": 47.1}, "one-shot HSE06 against r²SCAN+rVV10": {"on_each_member's_sign": {"agree": 3, "disagree": 0}, "on_each_pair's_order": {"agree": 1, "disagree": 0, "too_close_to_tell": 2}, "mean_difference": -0.164, "mean_absolute_difference_as_percent_of_the_mean_size": 17.6, "mean_absolute_difference_in_changes_between_members_as_percent_of_their_mean_size": 85.3}, "HSE06 against r²SCAN+rVV10": {"on_each_member's_sign": {"agree": 3, "disagree": 0}, "on_each_pair's_order": {"agree": 1, "disagree": 0, "too_close_to_tell": 2}, "mean_difference": -0.169, "mean_absolute_difference_as_percent_of_the_mean_size": 18.1, "mean_absolute_difference_in_changes_between_members_as_percent_of_their_mean_size": 82.4}}}, {"quantity": "the film's energy over the compound's usual crystal, against free H2O at 0 K, in meV per cation", "methods_and_checks": ["Single points, in VASP unless another code is named, on r²SCAN+rVV10 structures that the learned potential PET-MAD searched, at 0 K with static nuclei. One-shot HSE06 is HSE06's energy and levels on r²SCAN+rVV10's orbitals, without self-consistency. r²SCAN+rVV10's adsorption energies of water, with no vibrations, against 10 heats measured on oxides' powders: 39% off on average (our mark is 25%), and 10 are too large in size; the changes between them are 59% off (mark 50%), and 26 of 33 go the right way. This missed our marks. r²SCAN+rVV10's adsorption energies of water and ammonia, with no vibrations, against 6 from thermal desorption off single faces of TiO2 and MgO: 24% off on average (our mark is 25%), and 5 are too large in size; the changes between them are 40% off (mark 50%), and 6 of 6 go the right way. This met our marks. r²SCAN+rVV10's surface energies with water, against 7 measured on powders: 62% off on average (our mark is 25%), and 0 are too large in size; the changes between them are 92% off (mark 50%), and 13 of 17 go the right way. This missed our marks. A search with twice the effort, from another seed, found a lower form, by over 0.02 J/m², in 3 of 34 films with an ending or moved ions that keep their phase. The largest gain was 0.09 J/m², or 8% of their mean surface energy. The records give the forms so found, but a film with no such start may have missed as much."], "members": [{"member": "HfO2", "note": "A film that we count as having left this phase is 0.74 J/m² lower in r²SCAN+rVV10. Any faces with which it leaves its phase are passed over, so its faces needn't be those that it has at other thicknesses.", "r²SCAN+rVV10": 383.9, "r²SCAN": 358.2, "PBEsol": 329.5, "LDA": 306.6, "one-shot HSE06": 362.9, "HSE06": 361.1}, {"member": "ZrO2", "note": "A film that we count as having left this phase is 0.56 J/m² lower in r²SCAN+rVV10. Any faces with which it leaves its phase are passed over, so its faces needn't be those that it has at other thicknesses. The bare film that its change counts from is only metastable, 0.54 J/m² over one that has left the phase, in r²SCAN+rVV10.", "r²SCAN+rVV10": 318.6, "r²SCAN": 296.4, "PBEsol": 279.5, "LDA": 251.5, "one-shot HSE06": 312.6, "HSE06": 310.1}, {"member": "Hf0.5Zr0.5O2", "note": "A film that we count as having left this phase is 0.63 J/m² lower in r²SCAN+rVV10. Any faces with which it leaves its phase are passed over, so its faces needn't be those that it has at other thicknesses. The bare film that its change counts from is only metastable, 0.64 J/m² over one that has left the phase, in r²SCAN+rVV10.", "r²SCAN+rVV10": 343.9, "r²SCAN": 319.8, "PBEsol": 298.7, "LDA": 272.4, "one-shot HSE06": 331.3, "HSE06": 328.7}], "agreement": {"margin": 3.0, "all methods": {"on_each_member's_sign": {"agree": 3, "disagree": 0}, "on_each_pair's_order": {"agree": 3, "disagree": 0}}, "r²SCAN against r²SCAN+rVV10": {"on_each_member's_sign": {"agree": 3, "disagree": 0}, "on_each_pair's_order": {"agree": 3, "disagree": 0}, "mean_difference": -24.0, "mean_absolute_difference_as_percent_of_the_mean_size": 6.9, "mean_absolute_difference_in_changes_between_members_as_percent_of_their_mean_size": 5.4}, "PBEsol against r²SCAN+rVV10": {"on_each_member's_sign": {"agree": 3, "disagree": 0}, "on_each_pair's_order": {"agree": 3, "disagree": 0}, "mean_difference": -46.2, "mean_absolute_difference_as_percent_of_the_mean_size": 13.3, "mean_absolute_difference_in_changes_between_members_as_percent_of_their_mean_size": 23.4}, "LDA against r²SCAN+rVV10": {"on_each_member's_sign": {"agree": 3, "disagree": 0}, "on_each_pair's_order": {"agree": 3, "disagree": 0}, "mean_difference": -72.0, "mean_absolute_difference_as_percent_of_the_mean_size": 20.6, "mean_absolute_difference_in_changes_between_members_as_percent_of_their_mean_size": 15.6}, "one-shot HSE06 against r²SCAN+rVV10": {"on_each_member's_sign": {"agree": 3, "disagree": 0}, "on_each_pair's_order": {"agree": 3, "disagree": 0}, "mean_difference": -13.2, "mean_absolute_difference_as_percent_of_the_mean_size": 3.8, "mean_absolute_difference_in_changes_between_members_as_percent_of_their_mean_size": 23.0}, "HSE06 against r²SCAN+rVV10": {"on_each_member's_sign": {"agree": 3, "disagree": 0}, "on_each_pair's_order": {"agree": 3, "disagree": 0}, "mean_difference": -15.5, "mean_absolute_difference_as_percent_of_the_mean_size": 4.4, "mean_absolute_difference_in_changes_between_members_as_percent_of_their_mean_size": 21.9}}}, {"quantity": "the film's gap, in eV", "methods_and_checks": ["Single points, in VASP unless another code is named, on r²SCAN+rVV10 structures that the learned potential PET-MAD searched, at 0 K with static nuclei. One-shot HSE06 is HSE06's energy and levels on r²SCAN+rVV10's orbitals, without self-consistency. The crystals' ionisation energies in HSE06, one-shot or self-consistent, against 9 from photoemission on oxides and GaN: 7% off on average (our mark is 10%), and 3 are too large in size; the changes between them are 71% off (mark 50%), and 24 of 27 go the right way. This missed our marks. A search with twice the effort, from another seed, found a lower form, by over 0.02 J/m², in 3 of 34 films with an ending or moved ions that keep their phase. The largest gain was 0.09 J/m², or 8% of their mean surface energy. The records give the forms so found, but a film with no such start may have missed as much. With hydrogen on the faces, the levels depend on which of several nearly tied arrangements is lowest. In 33 of our first 94 watered films with several forms, those within 0.1 eV of each other differed by over 0.5 eV in the vacuum's step, and by up to 1.9 eV, or 30% of an ionisation energy. One-shot gaps are wider than self-consistent ones by 10% in TiO2, 32% in CeO2, and within 5% of them in our other compounds that had both."], "members": [{"member": "HfO2", "note": "A film that we count as having left this phase is 0.74 J/m² lower in r²SCAN+rVV10. Any faces with which it leaves its phase are passed over, so its faces needn't be those that it has at other thicknesses.", "r²SCAN+rVV10": 4.61, "one-shot HSE06": 5.85, "HSE06": 5.71}, {"member": "ZrO2", "note": "A film that we count as having left this phase is 0.56 J/m² lower in r²SCAN+rVV10. Any faces with which it leaves its phase are passed over, so its faces needn't be those that it has at other thicknesses. The bare film that its change counts from is only metastable, 0.54 J/m² over one that has left the phase, in r²SCAN+rVV10.", "r²SCAN+rVV10": 4.25, "one-shot HSE06": 5.5, "HSE06": 5.37}, {"member": "Hf0.5Zr0.5O2", "note": "A film that we count as having left this phase is 0.63 J/m² lower in r²SCAN+rVV10. Any faces with which it leaves its phase are passed over, so its faces needn't be those that it has at other thicknesses. The bare film that its change counts from is only metastable, 0.64 J/m² over one that has left the phase, in r²SCAN+rVV10.", "r²SCAN+rVV10": 4.16, "one-shot HSE06": 5.45, "HSE06": 5.3}], "agreement": {"margin": 0.05, "all methods": {"on_each_member's_sign": {"agree": 3, "disagree": 0}, "on_each_pair's_order": {"agree": 2, "disagree": 0, "too_close_to_tell": 1}}, "one-shot HSE06 against r²SCAN+rVV10": {"on_each_member's_sign": {"agree": 3, "disagree": 0}, "on_each_pair's_order": {"agree": 2, "disagree": 0, "too_close_to_tell": 1}, "mean_difference": 1.26, "mean_absolute_difference_as_percent_of_the_mean_size": 29.0, "mean_absolute_difference_in_changes_between_members_as_percent_of_their_mean_size": 11.1}, "HSE06 against r²SCAN+rVV10": {"on_each_member's_sign": {"agree": 3, "disagree": 0}, "on_each_pair's_order": {"agree": 3, "disagree": 0}, "mean_difference": 1.12, "mean_absolute_difference_as_percent_of_the_mean_size": 25.8, "mean_absolute_difference_in_changes_between_members_as_percent_of_their_mean_size": 8.9}}}, {"quantity": "the crystal's ionisation energy through the film's faces, as their mean, in eV", "methods_and_checks": ["Single points, in VASP unless another code is named, on r²SCAN+rVV10 structures that the learned potential PET-MAD searched, at 0 K with static nuclei. One-shot HSE06 is HSE06's energy and levels on r²SCAN+rVV10's orbitals, without self-consistency. The crystals' ionisation energies in HSE06, one-shot or self-consistent, against 9 from photoemission on oxides and GaN: 7% off on average (our mark is 10%), and 3 are too large in size; the changes between them are 71% off (mark 50%), and 24 of 27 go the right way. This missed our marks. A search with twice the effort, from another seed, found a lower form, by over 0.02 J/m², in 3 of 34 films with an ending or moved ions that keep their phase. The largest gain was 0.09 J/m², or 8% of their mean surface energy. The records give the forms so found, but a film with no such start may have missed as much. With hydrogen on the faces, the levels depend on which of several nearly tied arrangements is lowest. In 33 of our first 94 watered films with several forms, those within 0.1 eV of each other differed by over 0.5 eV in the vacuum's step, and by up to 1.9 eV, or 30% of an ionisation energy. One-shot gaps are wider than self-consistent ones by 10% in TiO2, 32% in CeO2, and within 5% of them in our other compounds that had both."], "members": [{"member": "HfO2", "note": "A film that we count as having left this phase is 0.74 J/m² lower in r²SCAN+rVV10. Any faces with which it leaves its phase are passed over, so its faces needn't be those that it has at other thicknesses.", "r²SCAN+rVV10": 7.32, "one-shot HSE06": 8.03, "HSE06": 8.05}, {"member": "ZrO2", "note": "A film that we count as having left this phase is 0.56 J/m² lower in r²SCAN+rVV10. Any faces with which it leaves its phase are passed over, so its faces needn't be those that it has at other thicknesses. The bare film that its change counts from is only metastable, 0.54 J/m² over one that has left the phase, in r²SCAN+rVV10.", "r²SCAN+rVV10": 7.15, "one-shot HSE06": 7.87, "HSE06": 7.88}, {"member": "Hf0.5Zr0.5O2", "note": "A film that we count as having left this phase is 0.63 J/m² lower in r²SCAN+rVV10. Any faces with which it leaves its phase are passed over, so its faces needn't be those that it has at other thicknesses. The bare film that its change counts from is only metastable, 0.64 J/m² over one that has left the phase, in r²SCAN+rVV10.", "r²SCAN+rVV10": 7.19, "one-shot HSE06": 7.9, "HSE06": 7.91}], "agreement": {"margin": 0.05, "all methods": {"on_each_member's_sign": {"agree": 3, "disagree": 0}, "on_each_pair's_order": {"agree": 2, "disagree": 0, "too_close_to_tell": 1}}, "one-shot HSE06 against r²SCAN+rVV10": {"on_each_member's_sign": {"agree": 3, "disagree": 0}, "on_each_pair's_order": {"agree": 2, "disagree": 0, "too_close_to_tell": 1}, "mean_difference": 0.713, "mean_absolute_difference_as_percent_of_the_mean_size": 9.9, "mean_absolute_difference_in_changes_between_members_as_percent_of_their_mean_size": 5.9}, "HSE06 against r²SCAN+rVV10": {"on_each_member's_sign": {"agree": 3, "disagree": 0}, "on_each_pair's_order": {"agree": 2, "disagree": 0, "too_close_to_tell": 1}, "mean_difference": 0.727, "mean_absolute_difference_as_percent_of_the_mean_size": 10.1, "mean_absolute_difference_in_changes_between_members_as_percent_of_their_mean_size": 5.9}}}, {"quantity": "the energy of the change from the bare film, against free H2O at 0 K, in eV for each (H2O taken up)", "methods_and_checks": ["Single points, in VASP unless another code is named, on r²SCAN+rVV10 structures that the learned potential PET-MAD searched, at 0 K with static nuclei. One-shot HSE06 is HSE06's energy and levels on r²SCAN+rVV10's orbitals, without self-consistency. r²SCAN+rVV10's adsorption energies of water, with no vibrations, against 10 heats measured on oxides' powders: 39% off on average (our mark is 25%), and 10 are too large in size; the changes between them are 59% off (mark 50%), and 26 of 33 go the right way. This missed our marks. r²SCAN+rVV10's adsorption energies of water and ammonia, with no vibrations, against 6 from thermal desorption off single faces of TiO2 and MgO: 24% off on average (our mark is 25%), and 5 are too large in size; the changes between them are 40% off (mark 50%), and 6 of 6 go the right way. This met our marks. r²SCAN+rVV10's surface energies with water, against 7 measured on powders: 62% off on average (our mark is 25%), and 0 are too large in size; the changes between them are 92% off (mark 50%), and 13 of 17 go the right way. This missed our marks. A search with twice the effort, from another seed, found a lower form, by over 0.02 J/m², in 3 of 34 films with an ending or moved ions that keep their phase. The largest gain was 0.09 J/m², or 8% of their mean surface energy. The records give the forms so found, but a film with no such start may have missed as much."], "members": [{"member": "HfO2", "note": "A film that we count as having left this phase is 0.74 J/m² lower in r²SCAN+rVV10. Any faces with which it leaves its phase are passed over, so its faces needn't be those that it has at other thicknesses.", "r²SCAN+rVV10": -2.173, "r²SCAN": -1.982, "PBEsol": -1.955, "LDA": -2.506, "one-shot HSE06": -1.784, "HSE06": -1.784}, {"member": "ZrO2", "note": "A film that we count as having left this phase is 0.56 J/m² lower in r²SCAN+rVV10. Any faces with which it leaves its phase are passed over, so its faces needn't be those that it has at other thicknesses. The bare film that its change counts from is only metastable, 0.54 J/m² over one that has left the phase, in r²SCAN+rVV10.", "r²SCAN+rVV10": -1.982, "r²SCAN": -1.795, "PBEsol": -1.808, "LDA": -2.373, "one-shot HSE06": -1.651, "HSE06": -1.658}, {"member": "Hf0.5Zr0.5O2", "note": "A film that we count as having left this phase is 0.63 J/m² lower in r²SCAN+rVV10. Any faces with which it leaves its phase are passed over, so its faces needn't be those that it has at other thicknesses. The bare film that its change counts from is only metastable, 0.64 J/m² over one that has left the phase, in r²SCAN+rVV10.", "r²SCAN+rVV10": -2.095, "r²SCAN": -1.908, "PBEsol": -1.896, "LDA": -2.456, "one-shot HSE06": -1.735, "HSE06": -1.741}], "agreement": {"margin": 0.03, "all methods": {"on_each_member's_sign": {"agree": 3, "disagree": 0}, "on_each_pair's_order": {"agree": 3, "disagree": 0}}, "r²SCAN against r²SCAN+rVV10": {"on_each_member's_sign": {"agree": 3, "disagree": 0}, "on_each_pair's_order": {"agree": 3, "disagree": 0}, "mean_difference": 0.188, "mean_absolute_difference_as_percent_of_the_mean_size": 9.0, "mean_absolute_difference_in_changes_between_members_as_percent_of_their_mean_size": 2.1}, "PBEsol against r²SCAN+rVV10": {"on_each_member's_sign": {"agree": 3, "disagree": 0}, "on_each_pair's_order": {"agree": 3, "disagree": 0}, "mean_difference": 0.197, "mean_absolute_difference_as_percent_of_the_mean_size": 9.5, "mean_absolute_difference_in_changes_between_members_as_percent_of_their_mean_size": 23.0}, "LDA against r²SCAN+rVV10": {"on_each_member's_sign": {"agree": 3, "disagree": 0}, "on_each_pair's_order": {"agree": 3, "disagree": 0}, "mean_difference": -0.362, "mean_absolute_difference_as_percent_of_the_mean_size": 17.4, "mean_absolute_difference_in_changes_between_members_as_percent_of_their_mean_size": 30.4}, "one-shot HSE06 against r²SCAN+rVV10": {"on_each_member's_sign": {"agree": 3, "disagree": 0}, "on_each_pair's_order": {"agree": 3, "disagree": 0}, "mean_difference": 0.36, "mean_absolute_difference_as_percent_of_the_mean_size": 17.3, "mean_absolute_difference_in_changes_between_members_as_percent_of_their_mean_size": 30.4}, "HSE06 against r²SCAN+rVV10": {"on_each_member's_sign": {"agree": 3, "disagree": 0}, "on_each_pair's_order": {"agree": 3, "disagree": 0}, "mean_difference": 0.356, "mean_absolute_difference_as_percent_of_the_mean_size": 17.1, "mean_absolute_difference_in_changes_between_members_as_percent_of_their_mean_size": 34.0}}}, {"quantity": "the mean surface stress, in N/m", "methods_and_checks": ["Single points, in VASP unless another code is named, on r²SCAN+rVV10 structures that the learned potential PET-MAD searched, at 0 K with static nuclei. One-shot HSE06 is HSE06's energy and levels on r²SCAN+rVV10's orbitals, without self-consistency. It hasn't been checked against measurements. A search with twice the effort, from another seed, found a lower form, by over 0.02 J/m², in 3 of 34 films with an ending or moved ions that keep their phase. The largest gain was 0.09 J/m², or 8% of their mean surface energy. The records give the forms so found, but a film with no such start may have missed as much."], "members": [{"member": "HfO2", "note": "A film that we count as having left this phase is 0.74 J/m² lower in r²SCAN+rVV10. Any faces with which it leaves its phase are passed over, so its faces needn't be those that it has at other thicknesses.", "r²SCAN+rVV10": 1.24}, {"member": "ZrO2", "note": "A film that we count as having left this phase is 0.56 J/m² lower in r²SCAN+rVV10. Any faces with which it leaves its phase are passed over, so its faces needn't be those that it has at other thicknesses. The bare film that its change counts from is only metastable, 0.54 J/m² over one that has left the phase, in r²SCAN+rVV10.", "r²SCAN+rVV10": 0.91}, {"member": "Hf0.5Zr0.5O2", "note": "A film that we count as having left this phase is 0.63 J/m² lower in r²SCAN+rVV10. Any faces with which it leaves its phase are passed over, so its faces needn't be those that it has at other thicknesses. The bare film that its change counts from is only metastable, 0.64 J/m² over one that has left the phase, in r²SCAN+rVV10.", "r²SCAN+rVV10": 0.68}]}]}